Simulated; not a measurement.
{"formula": "Pb2I3Cl", "space_group": "P-3m1", "property": "Bader charges", "method": {"name": "r²SCAN+rVV10, with Bader's analysis of the density", "program": "our DFT code", "known_error": "In our tests on over 100 crystals, our DFT code's and VASP's mean charges of an element differed by 0.01 e in the median, and by about 0.3 e at most, in perchlorates, where our DFT code's match a calculation with all the electrons."}, "notes": ["Sites are numbered by element in the order of the structure's list, and are given only where an element's atoms differ by 0.05 e or more.", "A Bader charge is not an oxidation state: in a salt it's usually smaller, and in an alloy it also counts how the atoms share the space.", "Our own script averages the atoms' charges, and gives any maximum of the density on a bond between two like atoms of a non-metal or metalloid to those atoms.", "The values leave out spin–orbit coupling.", "The remaining notes are on the crystal's structure and ground state.", "Without spin–orbit coupling, the gap in r²SCAN+rVV10 of a halide of Tl or Pb is typically about 10% too narrow.", "With spin–orbit coupling a gap in r²SCAN+rVV10 is usually too narrow, so it needn't be nearer the real one than the gap without."], "values": {"mean_charges_e": {"Pb": 1.08, "I": -0.49, "Cl": -0.68}, "charges_of_unlike_sites_e": {"Pb1": 0.99, "Pb2": 1.11}, "mean_basin_volumes_Å3": {"Pb": 26.3, "I": 50.3, "Cl": 36.3}}, "structure": {"cell": {"a": 8.959, "c": 6.999}, "sites": [["Pb", "1a", 0, 0, 0], ["Pb", "3e", 0.5, 0, 0], ["I", "6i", 0.1667, 0.8333, 0.2761], ["Cl", "2d", "1/3", "2/3", 0.8014]], "relaxed_in": "r²SCAN+rVV10", "starting_structure": "a calculated one from the Alexandria database"}, "ground_state": {"method": "r²SCAN+rVV10", "program": "our DFT code", "energy_above_hull_meV_per_atom": 42, "magnetic_order": "none"}, "run_times": {"this_property": ["Our DFT code, r²SCAN+rVV10 single point with Bader charges (12 atoms, 150 k-points): 21 s on 16 vCPUs (Intel Xeon)."]}}